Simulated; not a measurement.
{"formula": "C12H16N2O5S", "space_group": "P-1", "property": "band gap", "method": {"name": "HSE06, without phonons or spin–orbit coupling, but for the values that name the coupling", "program": "dft", "known_error": "In our tests on crystals of molecules or rare-gas atoms, HSE06's gap was 2 to 4.6 eV narrower than our G₀W₀'s and 3.8 narrower than one measured band gap, though 0.3 above one edge of absorption."}, "notes": ["Coordinates of k are in the reciprocal axes of the conventional cell."], "structure": {"cell": {"a": 7.909, "b": 9.192, "c": 10.525, "alpha": 113.65, "beta": 105.85, "gamma": 93.99}, "sites": [["C", "2i", 0.0644, 0.2858, 0.4568], ["C", "2i", 0.1012, 0.2381, 0.5691], ["C", "2i", 0.133, 0.4688, 0.3487], ["C", "2i", 0.1799, 0.4154, 0.4677], ["C", "2i", 0.2037, 0.8106, 0.1699], ["C", "2i", 0.2549, 0.3198, 0.6913], ["C", "2i", 0.2386, 0.9695, 0.0336], ["C", "2i", 0.3009, 0.1196, 0.1795], ["C", "2i", 0.3343, 0.4948, 0.59], ["C", "2i", 0.3218, 0.9458, 0.3126], ["C", "2i", 0.3727, 0.4472, 0.7023], ["C", "2i", 0.4227, 0.0831, 0.2982], ["H", "2i", 0.0112, 0.1397, 0.5635], ["H", "2i", 0.0547, 0.7757, 0.6392], ["H", "2i", 0.0884, 0.7326, 0.9534], ["H", "2i", 0.0986, 0.3911, 0.9338], ["H", "2i", 0.1374, 0.988, 0.9506], ["H", "2i", 0.2046, 0.6283, 0.2882], ["H", "2i", 0.1833, 0.1577, 0.2087], ["H", "2i", 0.2325, 0.9919, 0.3766], ["H", "2i", 0.3089, 0.5111, 0.0112], ["H", "2i", 0.3511, 0.9398, -0.0077], ["H", "2i", 0.3693, 0.2177, 0.1666], ["H", "2i", 0.4236, 0.594, 0.5966], ["H", "2i", 0.4126, 0.8911, 0.3704], ["H", "2i", 0.4926, 0.5088, 0.7973], ["H", "2i", 0.4699, 0.1898, 0.4045], ["H", "2i", 0.4585, 0.9518, 0.7307], ["O", "2i", -0.0033, 0.4024, 0.2417], ["O", "2i", 0.1393, 0.6788, 0.1661], ["O", "2i", 0.1869, 0.1102, 0.7869], ["O", "2i", 0.2492, 0.5932, 0.3705], ["O", "2i", 0.4906, 0.2901, 0.9012], ["N", "2i", 0.1614, 0.8311, 0.0487], ["N", "2i", 0.2349, 0.3964, 0.9664], ["S", "2i", 0.2978, 0.2671, 0.8399]], "relaxed_in": "r²SCAN+rVV10", "starting_structure": "a measured one from the Crystallography Open Database"}, "values": {"band_gap_eV": 4.56, "gap_type": "direct", "valence_top_at": "zone-boundary point k = (0.5, −0.5, 0)", "conduction_bottom_at": "zone-boundary point k = (0.5, −0.5, 0)", "least_direct_gap_eV": 4.56, "band_gap_with_spin_orbit_eV": 4.56}, "ground_state": {"method": "r²SCAN+rVV10", "program": "dft", "energy_above_hull_meV_per_atom": 167, "band_gap_eV": 3.59, "magnetic_order": "none"}, "notes_on_the_results": {"notes": ["The valence bands are as high at a point near k = (0.44, 0.33, −0.25), to within 0.01 eV.", "The conduction bands are as low at the zone-boundary point k = (0.5, 0, 0), to within 0.01 eV.", "Spin–orbit coupling doesn't change the gap in r²SCAN on this structure, and so is taken not to change HSE06's.", "The remaining notes are on the crystal's structure and ground state.", "Its volume ends 6% smaller than in the measured structure from which it began. The calculation leaves out thermal and zero-point expansion."]}, "run_times": {"this_property": ["HSE06 single point with band energies (72 atoms, 12 k-points, bands at 7 k-points): 40 s on 32 vCPUs (Intel Xeon).", "r²SCAN single point, 2 runs (72 atoms): 7 s (18 k-points) and 50 s (80 k-points) on 16 vCPUs.", "r²SCAN single point with band energies, 2 runs (72 atoms, 18 k-points): 39 s (bands at 78 k-points) and 65 s (bands at 68 k-points) on 16 vCPUs (Intel Xeon).", "r²SCAN+SOC single point with band energies (72 atoms, 18 k-points, with a search for the band edges over many further k-points): 66 s on 16 vCPUs (Intel Xeon).", "Together these used 82 vCPU-minutes.", "Of these, the runs added for a study of the band edges with spin–orbit coupling (methods run: r²SCAN, r²SCAN+SOC) used 61 vCPU-minutes.", "A calculation may also rest on runs that weren't added for it."]}}